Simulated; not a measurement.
{"formula": "C10H14O4Pd", "space_group": "P2_1/c", "property": "orbital make-up of the electronic states", "method": {"name": "r²SCAN+rVV10, with Löwdin's projections of the states", "program": "our DFT code", "known_error": "In our tests on 61 crystals, our DFT code and VASP agreed within 0.05 eV on a centre and 1 point on a share nine times in ten, but another choice of orbitals often changes a share by 10 to 60% of itself, and typically moves a centre by 0.1 eV, or by 0.3 for an early metal's d and 0.7 for a metal's p."}, "notes": ["Our DFT code projects the states on free atoms' orbitals, made orthogonal by Löwdin's method, and our own script averages over energy, so counts and shares are approximate.", "A shell's centre is the mean energy of the middle 80% of its filled states, over all its element's atoms, and its marks are the means around their 10% and 90% points. Its count includes its share of the bonds, so a formally empty shell has one too.", "What a shell has below the lowest energy that is counted, as in the 2s bands of N, O and F, is left out, so its count can be short.", "Energies are from the valence-band top, and states are counted down to −12 eV. A shell may have gaps between its marks, so its centre is a mean and needn't be a level. Weight in a distant band can pull a mark far out, and the centre too.", "The shares of the highest filled and the lowest empty state are means over any states that are degenerate with them. Those within 0.3 eV can differ, since a flatter band nearby can outweigh that state.", "The rest of the states lies in shells that aren't named, such as most elements' outer s, or in no orbital, as between the atoms. Most metals' empty p shells aren't projected on, so their neighbours' counts and shares take in part of that weight.", "The remaining notes are on the crystal's structure and ground state.", "In a crystal of molecules, the gap in r²SCAN+rVV10 was typically 35 to 45% narrower than by G₀W₀ in our tests."], "structure": {"cell": {"a": 9.61, "b": 5.382, "c": 12.665, "beta": 129.17}, "sites": [["Pd", "2a", 0, 0, 0], ["H", "4e", 0.0552, 0.1592, 0.7152], ["H", "4e", 0.2903, 0.5043, 0.8759], ["H", "4e", 0.2629, 0.7411, 0.9581], ["H", "4e", 0.3749, 0.1934, 0.7574], ["H", "4e", 0.4101, 0.013, 0.5544], ["H", "4e", 0.3821, 0.0764, 0.8908], ["H", "4e", 0.4902, 0.5883, 0.3378], ["C", "4e", 0.0427, 0.5111, 0.1642], ["C", "4e", 0.1315, 0.101, 0.4328], ["C", "4e", 0.2014, 0.6125, 0.2], ["C", "4e", 0.2837, 0.542, 0.9576], ["C", "4e", 0.3738, 0.0226, 0.8038], ["O", "4e", 0.177, 0.2023, 0.0044], ["O", "4e", 0.2148, 0.6917, 0.6501]], "relaxed_in": "r²SCAN+rVV10", "starting_structure": "a measured one from the Crystallography Open Database"}, "values": {"filled_shells": {"Pd 4d": {"electrons_per_atom": 8.6, "centre_eV": -1.74, "lower_mark_eV": -5.7, "upper_mark_eV": -0.4}, "H 1s": {"electrons_per_atom": 0.6, "centre_eV": -5.48, "lower_mark_eV": -8.6, "upper_mark_eV": -3.9}, "C 2p": {"electrons_per_atom": 2.7, "centre_eV": -5.37, "lower_mark_eV": -8.4, "upper_mark_eV": -1.8}, "O 2p": {"electrons_per_atom": 4.6, "centre_eV": -4.81, "lower_mark_eV": -8.6, "upper_mark_eV": -1.3}}, "shares_within_0.3_eV_of_the_valence_band_top_percent": {"Pd 4d": 42, "O 2p": 27, "C 2p": 27, "H 1s": 1, "the rest": 4}, "shares_within_0.3_eV_of_the_conduction_band_bottom_percent": {"Pd 4d": 49, "O 2p": 33, "C 2p": 8, "H 1s": 1, "the rest": 8}, "shares_of_the_highest_filled_state_percent": {"Pd 4d": 41, "O 2p": 28, "C 2p": 27, "H 1s": 1, "the rest": 3}, "shares_of_the_lowest_empty_state_percent": {"Pd 4d": 48, "O 2p": 32, "C 2p": 9, "H 1s": 2, "the rest": 9}}, "ground_state": {"method": "r²SCAN+rVV10", "program": "our DFT code", "energy_above_hull_meV_per_atom": 179, "magnetic_order": "none"}, "notes_on_the_results": {"notes": ["The remaining notes are on the crystal's structure and ground state.", "Its volume ends 5% smaller and its cell's c ends 7% shorter than in the measured structure from which it began. The calculation leaves out thermal and zero-point expansion."]}, "run_times": {"this_property": ["Our DFT code, r²SCAN+rVV10 single point with density of states (58 atoms, 45 k-points, 396-point k-mesh for the density of states): 76 s on 16 vCPUs (AMD EPYC)."]}}